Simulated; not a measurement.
{"formula": "KMnO4", "space_group": "Pnma", "property": "elastic stiffness", "method": {"name": "r²SCAN, from the stresses under strains of about 1% with the atoms relaxed, at 0 K", "program": "dft", "known_error": "In our tests of r²SCAN on semiconductors and insulators without moments, the bulk modulus was typically 6% from the measured one (167 crystals), and the shear modulus 4%, mostly too high (57)."}, "notes": ["The constants are the independent ones, in Voigt's notation, with x along a and y in the plane of a and b.", "The first three moduli are a polycrystal's, as Hill's means of Reuss's and Voigt's bounds, and they give the sound speeds and the Debye temperature. The hydrostatic bulk modulus is a single crystal's, in the limit of zero pressure. The minimum conductivity is Cahill's estimate of what vibrations alone would carry in the same solid fully disordered, at high temperature, and isn't the crystal's.", "An elastically stable crystal can still have unstable vibrations.", "The remaining notes are on the crystal's structure and ground state.", "The gap in r²SCAN is typically 20 to 30% too narrow, by our tests."], "caution": "Some of these results are doubtful; see the notes after them.", "values": {"bulk_modulus_GPa": 20.8, "shear_modulus_GPa": 7.0, "young_modulus_GPa": 18.9, "poisson_ratio": 0.35, "elastically_stable": true, "elastic_constants_GPa": {"C11": 33.9, "C12": 18.9, "C13": 13.4, "C22": 29.5, "C23": 8.9, "C33": 43.2, "C44": 1.8, "C55": 13.4, "C66": 7.9}, "density_g_per_cm3": 2.79, "hydrostatic_bulk_modulus_GPa": 20.7, "bulk_modulus_bounds_GPa": [20.7, 21.0], "shear_modulus_bounds_GPa": [5.1, 9.0], "universal_anisotropy_index": 3.9, "bulk_over_shear_modulus": 2.97, "young_moduli_along_x_y_z_GPa": [20.3, 18.9, 37.8], "linear_compressibilities_along_x_y_z_per_TPa": [11.1, 22.2, 15.1], "longitudinal_sound_speed_km_per_s": 3.29, "transverse_sound_speed_km_per_s": 1.59, "mean_sound_speed_km_per_s": 1.78, "debye_temperature_K": 212, "minimum_lattice_thermal_conductivity_W_per_m_K": 0.57}, "measured": ["Measured: density 2.7 g/cm³ (orthorhombic, 298 K).", "Measured: density 2.703 g/cm³ (293 K).", "Measured: density 2.7 g/cm³ (given as specific gravity)."], "structure": {"cell": {"a": 9.037, "b": 5.649, "c": 7.361}, "sites": [["K", "4c", 0.1816, 0.25, 0.1572], ["Mn", "4c", 0.0628, 0.25, 0.6923], ["O", "4c", 0.1877, 0.25, 0.5397], ["O", "4c", 0.403, 0.25, 0.8981], ["O", "8d", 0.0811, 0.0194, 0.8163]], "relaxed_in": "r²SCAN", "starting_structure": "a calculated one from the Materials Project"}, "ground_state": {"method": "r²SCAN", "program": "dft", "energy_above_hull_meV_per_atom": 25, "magnetic_order": "none"}, "notes_on_the_results": {"notes": ["The crystal is so anisotropic that its polycrystal's shear modulus, and what follows from that, is only a rough guide.", "The remaining notes are on the crystal's structure and ground state.", "The crystal's relaxation moved far from the starting structure."]}, "run_times": {"this_property": ["r²SCAN relaxation in a fixed cell for the elastic constants, 7 runs (24 atoms, 48 k-points): from 6 s (2 steps) to 23 s (6 steps) on 16 vCPUs (AMD EPYC), summing to 2.1 min."]}}